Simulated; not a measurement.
{"formula": "Ba2ScO3F", "space_group": "I4mm", "property": "point defect", "of": {"defect": "F vacancy"}, "method": {"name": "HSE06 supercell at one k-point, with the atoms held where r²SCAN left them after a search in PBEsol, and corrected for its size", "program": "VASP 6.6.1, with our DFT code for the band gap and the permittivities, and pydefect 0.10.1 for the correction", "known_error": "Seven anion vacancies' levels were 0.5 eV from measured ones on average."}, "notes": ["Charges from +1 to −1 were calculated, in a supercell of 63 atoms whose images lie 11.1 Å apart. There, at one mean-value k-point, away from Γ, VASP relaxed six defect structures with PBEsol, and then, with r²SCAN, the best at each charge that the defect held. A relaxation stops, often at its first step in the second functional, once it is predicted to gain under 4 meV more in the first or 8 meV in the second, and that gain is counted. One that runs out of steps may have up to 50 meV left. The size correction (after Kumagai and Oba) uses a static permittivity of 12 to 21 by axis.", "The remaining notes are on the crystal's structure and ground state.", "The gap in r²SCAN is typically 20 to 30% too narrow, by our tests."], "caution": "Some of these results are doubtful; see the notes after them.", "values": {"host_band_gap_eV": 5.04, "stable_charges": [1, 0, -1], "transition_levels": [{"charges": "+1/0", "above_valence_band_eV": 3.16, "below_conduction_band_eV": 1.87}, {"charges": "0/-1", "above_valence_band_eV": 4.42, "below_conduction_band_eV": 0.62}]}, "structure": {"cell": {"a": 4.148, "c": 13.523}, "sites": [["Ba", "2a", 0, 0, 0], ["Ba", "2a", 0, 0, 0.275], ["Sc", "2a", 0, 0, 0.6258], ["O", "2a", 0, 0, 0.4764], ["O", "4b", 0, 0.5, 0.1447], ["F", "2a", 0, 0, 0.8036]], "relaxed_in": "r²SCAN", "starting_structure": "a calculated one from the Materials Project"}, "ground_state": {"method": "r²SCAN", "program": "our DFT code", "energy_above_hull_meV_per_atom": 0, "magnetic_order": "none"}, "notes_on_the_results": {"notes": ["VASP then ran HSE06 on three of the defect's structures and on the perfect cell, with the atoms held. Those are the states that were stable in r²SCAN or might become so, and the hybrid hasn't tested any other charge. The valence-band top is the perfect cell's highest level, moved by r²SCAN's step from its k-point to the true top, and the gap of 5.0 eV is HSE06's by our DFT code.", "As the Fermi level rises through the gap, the defect's charge goes from +1 to 0, then −1. (+1/0) lies 3.16 eV above the valence-band top and 1.87 eV below the conduction-band bottom. (0/−1) lies 4.42 eV above the valence-band top and 0.62 eV below the conduction-band bottom.", "Counting from the valence-band top, the study from r²SCAN's energies, in the same gap, has (+1/0) at 3.14 eV; (0/−1) at 4.46 eV.", "At a charge of +1, its nearest Sc (at first 2.40 Å away) moves about 0.05 Å outwards, and its nearest Ba (at first 2.66 Å away) moves about 0.05 Å outwards. At a charge of 0, with one unpaired electron and 79% of the atoms' spin on five Ba and one Sc, its nearest Sc (at first 2.40 Å away) moves about 0.05 Å outwards, and its nearest Ba (at first 2.66 Å away) moves about 0.05 Å outwards. At a charge of −1, its nearest Sc (at first 2.40 Å away) moves about 0.05 Å inwards, and its nearest Ba (at first 2.66 Å away) moves by under 0.05 Å on average.", "HSE06 often makes so wide a gap too narrow, by a few tenths of an eV or, in the widest, by over 2 eV, so levels may lie further from one edge or both than is given, and one just inside the true gap may be missed.", "Another form of this crystal is 4 meV per atom lower, so this one may be unstable to a distortion that this supercell can't hold."]}, "run_times": {"this_property": ["Our DFT code, r²SCAN single point (7 atoms, 72 k-points): 5 s on 4 vCPUs (Intel Xeon).", "Our DFT code, HSE06 single point with band energies (7 atoms, 75 k-points, bands at 2 k-points): 17 s on 16 vCPUs (Intel Xeon).", "Our DFT code, r²SCAN single point with band energies (7 atoms, 147 k-points, bands at 4 k-points): 5 s on 4 vCPUs (Intel Xeon).", "Our DFT code, r²SCAN DFPT Γ-point phonons, permittivity and Born charges with their ground state (7 atoms, 72 k-points, further k-points of its own for the field's response): 31 s on 4 vCPUs (AMD EPYC).", "pydefect, finite-size charge corrections, 8 runs: 2 s each on 4 vCPUs (AMD EPYC), summing to 16 s.", "Its runs, timed or not, include those on the perfect crystal, and the semilocal search for the defect's structures."]}}